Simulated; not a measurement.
{"formula": "H4B2O4", "space_group": "P2_1/c", "property": "relaxed structure and ground state", "method": {"name": "revPBE+D3", "program": "dft", "in_general": "The crystal is relaxed with density functional theory in a plane-wave PAW code, using revPBE+D3, with spin. That is revPBE, a GGA functional, with the D3(BJ) correction for dispersion forces. DFT starts from a learned potential's guess (PET-MAD or PET-OMat) where that lies near the starting structure, and from the starting structure too where the guess goes far. A few collinear magnetic orders are tried wherever a moment survives, and the relaxation keeps the starting symmetry unless such an order lowers it. All this is at 0 K, for perfectly ordered crystals, without zero-point energy, spin–orbit coupling or a Hubbard U."}, "notes": ["Its formula, as written here, counts as 2 formula units."], "structure": {"cell": {"a": 7.442, "b": 7.678, "c": 7.139, "beta": 116.48}, "sites": [["H", "4e", 0.065, 0.2018, 0.0617], ["H", "4e", 0.203, 0.5645, 0.7008], ["H", "4e", 0.3354, 0.6192, 0.3435], ["H", "4e", 0.3796, 0.161, 0.8826], ["B", "4e", 0.0805, 0.5764, 0.0842], ["B", "4e", 0.424, 0.0822, 0.4237], ["O", "4e", 0.0551, 0.7456, 0.56], ["O", "4e", 0.2456, 0.0565, 0.2457], ["O", "4e", 0.2509, 0.5218, 0.2564], ["O", "4e", 0.4779, 0.2468, 0.9785]], "relaxed_in": "revPBE+D3", "starting_structure": "a measured one from the Crystallography Open Database", "before_relaxation": {"space_group": "P2_1/c", "cell": {"a": 7.409, "b": 7.666, "c": 7.042, "beta": 116.04}, "sites": [["H", "4e", 0.048, 0.211, 0.042], ["H", "4e", 0.208, 0.546, 0.708], ["H", "4e", 0.328, 0.605, 0.334], ["H", "4e", 0.392, 0.176, 0.901], ["B", "4e", 0.08, 0.5763, 0.0839], ["B", "4e", 0.4235, 0.0816, 0.4243], ["O", "4e", 0.0537, 0.7468, 0.5591], ["O", "4e", 0.2462, 0.0551, 0.2479], ["O", "4e", 0.2498, 0.5226, 0.2543], ["O", "4e", 0.4758, 0.2485, 0.9797]]}}, "values": {"volume_Å3_per_atom": 9.13, "density_g_per_cm3": 1.63, "formation_energy_eV_per_atom": -1.299, "band_gap_eV": 4.78, "least_direct_gap_eV": 4.78, "magnetic_order": "none"}, "measured": ["Measured at an unlisted temperature: a = 7.409 Å, b = 7.666 Å, c = 7.042 Å and β = 116.04° (Baber et al., New Journal of Chemistry, 2003; COD 7050579). The relaxed volume is 1.6% larger. In the measured cell, the relaxed fractional coordinates put every atom but H within 0.03 Å of its measured place, and every H within 0.17 Å. A measured place of H is often rough, above all where it was found with X-rays, which hardly see H and put it too near the atom that it is bonded to."], "notes_on_the_results": {"notes": ["Relaxed H₄B₂O₄ (its formula unit is taken as H₂BO₂): space group P2_1/c, 40 atoms in the primitive cell, 9.13 Å³ per atom, 1.63 g/cm³", "Neighbours: H1 and H2 have 1 O at 0.99 Å, and face 1 O at 1.78 to 1.79 Å (O–H···O 161°). H3 and H4 have 1 O at 0.99 to 1.00 Å, and face 1 O at 1.71 Å (O–H···O 166°). B1 and B2 have 2 O at 1.38 Å (116° apart) and 1 B at 1.72 Å. O1, O2, O3 and O4 have 1 H at 0.99 to 1.00 Å and 1 B at 1.38 Å.", "The strongest bonds, judged by their lengths, form separate H₄B₂O₄ groups, and the shortest contact between those is H–O at 1.71 Å. Between atoms other than H it is O–O at 2.69 Å.", "DFT ends in this structure both from the starting structure and from a learned potential's guess.", "Formation energy: −1.299 eV per atom, from H₂ molecules, α-rhombohedral B (space group R-3m) and O₂ molecules.", "Magnetism: no moments survive from a start with parallel spins.", "Band gap (revPBE+D3): 4.78 eV, direct, at Γ. The valence bands are as high at a point near k = (0.03, 0, −0.22), to within 0.01 eV. Here k is in the reciprocal axes of the conventional cell."]}, "run_times": {"this_calculation": ["The learned potential PET-MAD, first guess at the structure, which DFT may not use (40 atoms): 18 s on 4 vCPUs (AMD EPYC).", "revPBE+D3 single point, 2 runs (40 atoms, 36 k-points, spin-polarised): 5 s each on 16 vCPUs (AMD EPYC).", "revPBE+D3 relaxation, 4 runs (40 atoms): from 5 s (16 k-points, 8 steps) to 8 s (36 k-points, 11 steps) on 16 vCPUs (AMD EPYC), summing to 26 s.", "revPBE+D3 single point with band energies, 2 runs (40 atoms, 36 k-points): 4 s (bands at 16 k-points) and 11 s (bands at 75 k-points) on 16 vCPUs (AMD EPYC).", "s-dftd3, D3 dispersion energies at several volumes (40 atoms): 1 s on 4 vCPUs (Intel Xeon).", "Together these used 15 vCPU-minutes."]}}